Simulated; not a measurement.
{"formula": "YFe11Si", "space_group": "C2/m", "property": "magnetocrystalline anisotropy and orbital moments", "method": {"name": "r²SCAN with spin–orbit coupling, in the projected form, by second variation, summed by tetrahedra, without the spins' canting", "program": "dft", "known_error": "On 20 ferromagnetic metals in our tests, given their measured structures and orders, it had the measured easy direction for 16 and the anisotropy constant within a factor of two for 10, but another order can reverse its sign. r²SCAN has no unique form for spins that can tilt. On 60 random magnets with small cells, in the DFT code but with smearing, older PAW data and coarser k-meshes, the spin–orbit part in its multicollinear form, which we trust less, differed from the projected form's by a median of 21%, and had the other sign for 6."}, "notes": ["The anisotropy field is 2K/M, the magnetic hardness is √(K/μ₀M²), and the bound on the energy product is for a coercivity as large as that field.", "The anisotropy is for 0 K, and includes the dipolar energy. We haven't tested the orbital moments against measurements.", "An element's sites are numbered as they come in the structure.", "The remaining notes are on the crystal's structure and ground state.", "r²SCAN puts the magnetic metals Cr, Fe and Co too low in energy beside many of their compounds, so one that has been made can seem unstable, most of all where that element is among its competing phases.", "r²SCAN can give a metal moments that are too large, or that the real one lacks, and can choose the wrong order."], "values": {"anisotropy_constant_MJ_per_m3": 0.16, "anisotropy_energy_meV_per_magnetic_atom": 0.016, "easy_axis": "[1 0 −0.05]", "hard_axis": "b", "direction_is_clear_of_the_k_point_error": true, "anisotropy_field_T": 0.22, "magnetic_hardness_parameter": 0.24, "bound_on_the_energy_product_kJ_per_m3": 290, "spin_magnetisation_T": 1.88, "orbital_moments_μB": {"spins along [1 0 −0.05]": {"Y": -0.007, "Fe1": 0.041, "Fe2": 0.038, "Fe3": 0.048, "Fe4": 0.049, "Si": -0.002}, "spins along [0.59 0 1]": {"Y": -0.004, "Fe1": 0.047, "Fe2": 0.038, "Fe3": 0.047, "Fe4": 0.046, "Si": -0.002}}}, "structure": {"cell": {"a": 4.788, "b": 11.878, "c": 6.473, "beta": 112.22}, "sites": [["Y", "2a", 0, 0, 0], ["Fe", "2d", 0, 0.5, 0.5], ["Fe", "4e", 0.25, 0.25, 0], ["Fe", "8j", 0.1143, 0.3868, 0.2263], ["Fe", "8j", 0.1825, 0.1794, 0.3591], ["Si", "2c", 0, 0, 0.5]], "relaxed_in": "r²SCAN", "starting_structure": "a calculated one from the Alexandria database"}, "ground_state": {"method": "r²SCAN", "program": "dft", "energy_above_hull_meV_per_atom": 63, "magnetic_order": "ferromagnetic"}, "notes_on_the_results": {"notes": ["Spin–orbit coupling is added to the collinear state by second variation. In r²SCAN the spin moments within atomic spheres are Y −0.34, Fe1 2.41, Fe2 2.60, Fe3 2.71, Fe4 2.87, Si −0.13 μB. The magnetic atoms are taken to be those of Fe1, Fe2, Fe3 and Fe4.", "The easiest direction is [1 0 −0.05]. Spins along [0.59 0 1] cost 0.0159 meV per magnetic atom more, and along b, the hardest, 0.0360. The barrier between the first two is K = 0.164 MJ/m³, to within about 0.012 from the k-points and how they are summed.", "In meV per magnetic atom, the energy along [0.59 0 1] less that along [1 0 −0.05] is made of +0.0228 from spin–orbit coupling in second variation with smearing, −0.0004 from removing the smearing and −0.0066 from the dipolar fields between the atoms (without a sample's shape). Half the change in each element's spin–orbit energy is Y +0.0055, Fe +0.0176, Si −0.0001. That splits what two elements cause together equally between them, and would add up to the first part if second order were exact.", "Orbital moments are means over a site's atoms, projected on orthogonalised (Löwdin) atomic orbitals, in second variation, and positive where parallel to the atom's spin.", "The dipolar part is summed over the spin density of the run without spin–orbit coupling. It leaves out each atom's field on itself, taking an atom to be all the points that lie nearest to it.", "In its projected form, r²SCAN sees the spin density only along the direction that is being tested, so a tilt of the spins away from that direction has no exchange field. Symmetry lets the spins cant when they lie along some of these directions. The projected form leaves out the energy of that canting, which can exceed the whole anisotropy, and reverse its sign.", "The finest k-mesh has 1,920 points. The directions' energies are summed on it by tetrahedra, which have no smearing but converge more slowly with the k-mesh. The density, the spin and orbital moments and the elements' shares have a Gaussian smearing of 0.1 eV. The PAW data and the cutoff, of 561 eV, are the defaults of the DFT code."]}, "run_times": {"this_property": ["r²SCAN single point (13 atoms, 240 k-points, spin-polarised): 38 s on 8 vCPUs (Intel Xeon).", "NumPy and SciPy, dipolar sum over the spin density: 7 s on 8 vCPUs (Intel Xeon).", "r²SCAN single point with force-theorem magnetic anisotropy, continued from the converged state (13 atoms, 240 k-points, 1,920-point k-mesh for the non-self-consistent bands, spin-polarised): 7.5 min on 8 vCPUs (Intel Xeon).", "Together these used 66 vCPU-minutes."]}}